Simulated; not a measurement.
{"formula": "Ag2Ti4O9", "space_group": "C2/m", "property": "infrared spectrum", "method": {"name": "r²SCAN, from the harmonic vibrations at Γ and the Born charges", "program": "dft", "known_error": "In our tests of r²SCAN on 200 measured infrared and Raman lines of 41 crystals, half of the frequencies were within 1.6% and nine in ten within 7%, soft ones worst, but no intensity was compared with a measurement."}, "notes": ["By symmetry, the optical modes are 30Ag + 15Bg, seen in Raman spectra alone; and 14Au + 28Bu, seen in infrared spectra alone.", "Only a few kinds of bond are examined in naming a mode's motion, so it may also stretch others.", "The lines are at their harmonic, transverse frequencies. Stability away from Γ wasn't calculated. Intensities are areas, averaged over directions and for a mole of the formula as it's written. A relative one has the largest as 100, and is null where symmetry forbids the line. Brackets give the direction of the field that is absorbed. Only the main shares of the kinetic energy are given.", "The remaining notes are on the crystal's structure and ground state.", "r²SCAN puts Cu's and Ag's filled d levels too high, so such a compound's gap is typically 0.8 to 1.5 eV too narrow, and can close."], "values": {"infrared_active_lines": 42, "strongest_line_cm-1": 459, "its_intensity_km_per_mol": 5345, "total_intensity_km_per_mol": 20763, "highest_polar_longitudinal_frequency_cm-1": 1001, "lines": [{"frequency_cm-1": 37, "symmetry": "Bg", "relative_intensity": null, "raman_active": true, "kinetic_energy": "Ag 74%, O 17%"}, {"frequency_cm-1": 39, "symmetry": "Ag", "relative_intensity": null, "raman_active": true, "kinetic_energy": "Ag 98%"}, {"frequency_cm-1": 52, "symmetry": "Au (∥ b)", "relative_intensity": 0, "raman_active": false, "kinetic_energy": "Ag 71%, O 19%"}, {"frequency_cm-1": 53, "symmetry": "Bu (⊥ b)", "relative_intensity": 0, "raman_active": false, "kinetic_energy": "Ag 62%, Ti 22%, O 17%"}, {"frequency_cm-1": 60, "symmetry": "Ag", "relative_intensity": null, "raman_active": true, "kinetic_energy": "Ag 97%"}, {"frequency_cm-1": 63, "symmetry": "Bu (⊥ b)", "relative_intensity": 0, "raman_active": false, "kinetic_energy": "Ag 99%"}, {"frequency_cm-1": 68, "symmetry": "Ag", "relative_intensity": null, "raman_active": true, "kinetic_energy": "Ag 86%"}, {"frequency_cm-1": 73, "symmetry": "Bu (⊥ b)", "relative_intensity": 0, "raman_active": false, "kinetic_energy": "Ag 85%"}, {"frequency_cm-1": 75, "symmetry": "Bg", "relative_intensity": null, "raman_active": true, "kinetic_energy": "Ag 86%"}, {"frequency_cm-1": 81, "symmetry": "Ag", "relative_intensity": null, "raman_active": true, "kinetic_energy": "Ag 97%"}, {"frequency_cm-1": 98, "symmetry": "Au (∥ b)", "relative_intensity": 0, "raman_active": false, "kinetic_energy": "Ag 59%, Ti 25%, O 16%"}, {"frequency_cm-1": 112, "symmetry": "Bu (⊥ b)", "relative_intensity": 4, "raman_active": false, "kinetic_energy": "Ag 59%, O 26%, Ti 16%"}, {"frequency_cm-1": 117, "symmetry": "Bu (⊥ b)", "relative_intensity": 0, "raman_active": false, "kinetic_energy": "O 54%, Ti 35%"}, {"frequency_cm-1": 118, "symmetry": "Ag", "relative_intensity": null, "raman_active": true, "kinetic_energy": "Ti 64%, O 33%"}, {"frequency_cm-1": 119, "symmetry": "Bg", "relative_intensity": null, "raman_active": true, "kinetic_energy": "Ti 59%, O 28%"}, {"frequency_cm-1": 125, "symmetry": "Au (∥ b)", "relative_intensity": 0, "raman_active": false, "kinetic_energy": "Ti 58%, O 33%"}, {"frequency_cm-1": 128, "symmetry": "Ag", "relative_intensity": null, "raman_active": true, "kinetic_energy": "Ti 53%, O 40%"}, {"frequency_cm-1": 160, "symmetry": "Bg", "relative_intensity": null, "raman_active": true, "kinetic_energy": "Ti 61%, O 30%"}, {"frequency_cm-1": 165, "symmetry": "Ag", "relative_intensity": null, "raman_active": true, "kinetic_energy": "Ti 59%, O 39%"}, {"frequency_cm-1": 170, "symmetry": "Bu (⊥ b)", "relative_intensity": 2, "raman_active": false, "kinetic_energy": "O 64%, Ti 35%"}, {"frequency_cm-1": 182, "symmetry": "Ag", "relative_intensity": null, "raman_active": true, "kinetic_energy": "O 74%, Ti 20%"}, {"frequency_cm-1": 186, "symmetry": "Bg", "relative_intensity": null, "raman_active": true, "kinetic_energy": "Ti 58%, O 42%"}, {"frequency_cm-1": 188, "symmetry": "Au (∥ b)", "relative_intensity": 1, "raman_active": false, "kinetic_energy": "O 55%, Ti 41%"}, {"frequency_cm-1": 189, "symmetry": "Bg", "relative_intensity": null, "raman_active": true, "kinetic_energy": "Ti 67%, O 32%"}, {"frequency_cm-1": 191, "symmetry": "Au (∥ b)", "relative_intensity": 0, "raman_active": false, "kinetic_energy": "Ti 89%"}, {"frequency_cm-1": 200, "symmetry": "Bu (⊥ b)", "relative_intensity": 9, "raman_active": false, "kinetic_energy": "O 54%, Ti 45%"}, {"frequency_cm-1": 206, "symmetry": "Bg", "relative_intensity": null, "raman_active": true, "kinetic_energy": "O 68%, Ti 30%"}, {"frequency_cm-1": 213, "symmetry": "Ag", "relative_intensity": null, "raman_active": true, "kinetic_energy": "Ti 62%, O 38%"}, {"frequency_cm-1": 213, "symmetry": "Au (∥ b)", "relative_intensity": 0, "raman_active": false, "kinetic_energy": "O 76%, Ti 24%"}, {"frequency_cm-1": 228, "symmetry": "Bu (⊥ b)", "relative_intensity": 0, "raman_active": false, "kinetic_energy": "Ti 62%, O 37%"}, {"frequency_cm-1": 230, "symmetry": "Ag", "relative_intensity": null, "raman_active": true, "kinetic_energy": "O 63%, Ti 36%"}, {"frequency_cm-1": 235, "symmetry": "Au (∥ b)", "relative_intensity": 0, "raman_active": false, "kinetic_energy": "O 70%, Ti 29%"}, {"frequency_cm-1": 243, "symmetry": "Bu (⊥ b)", "relative_intensity": 4, "raman_active": false, "kinetic_energy": "Ti 55%, O 44%"}, {"frequency_cm-1": 253, "symmetry": "Bg", "relative_intensity": null, "raman_active": true, "kinetic_energy": "O 63%, Ti 37%"}, {"frequency_cm-1": 254, "symmetry": "Ag", "relative_intensity": null, "raman_active": true, "kinetic_energy": "Ti 53%, O 46%"}, {"frequency_cm-1": 256, "symmetry": "Au (∥ b)", "relative_intensity": 6, "raman_active": false, "kinetic_energy": "O 63%, Ti 35%"}, {"frequency_cm-1": 257, "symmetry": "Bu (⊥ b)", "relative_intensity": 10, "raman_active": false, "kinetic_energy": "O 74%, Ti 26%"}, {"frequency_cm-1": 266, "symmetry": "Ag", "relative_intensity": null, "raman_active": true, "kinetic_energy": "O 71%, Ti 29%"}, {"frequency_cm-1": 274, "symmetry": "Bg", "relative_intensity": null, "raman_active": true, "kinetic_energy": "O 64%, Ti 36%"}, {"frequency_cm-1": 276, "symmetry": "Bu (⊥ b)", "relative_intensity": 4, "raman_active": false, "kinetic_energy": "O 63%, Ti 37%"}, {"frequency_cm-1": 285, "symmetry": "Bu (⊥ b)", "relative_intensity": 22, "raman_active": false, "kinetic_energy": "O 73%, Ti 26%"}, {"frequency_cm-1": 291, "symmetry": "Ag", "relative_intensity": null, "raman_active": true, "kinetic_energy": "Ti 60%, O 39%"}, {"frequency_cm-1": 294, "symmetry": "Bg", "relative_intensity": null, "raman_active": true, "kinetic_energy": "O 92%"}, {"frequency_cm-1": 301, "symmetry": "Au (∥ b)", "relative_intensity": 0, "raman_active": false, "kinetic_energy": "O 88%"}, {"frequency_cm-1": 304, "symmetry": "Ag", "relative_intensity": null, "raman_active": true, "kinetic_energy": "O 72%, Ti 28%"}, {"frequency_cm-1": 310, "symmetry": "Bu (⊥ b)", "relative_intensity": 2, "raman_active": false, "kinetic_energy": "Ti 51%, O 49%"}, {"frequency_cm-1": 311, "symmetry": "Bg", "relative_intensity": null, "raman_active": true, "kinetic_energy": "O 84%"}, {"frequency_cm-1": 314, "symmetry": "Au (∥ b)", "relative_intensity": 26, "raman_active": false, "kinetic_energy": "O 83%"}, {"frequency_cm-1": 324, "symmetry": "Bu (⊥ b)", "relative_intensity": 9, "raman_active": false, "kinetic_energy": "O 84%, Ti 16%"}, {"frequency_cm-1": 340, "symmetry": "Ag", "relative_intensity": null, "raman_active": true, "kinetic_energy": "O 86%"}, {"frequency_cm-1": 344, "symmetry": "Ag", "relative_intensity": null, "raman_active": true, "kinetic_energy": "O 71%, Ti 29%"}, {"frequency_cm-1": 351, "symmetry": "Bu (⊥ b)", "relative_intensity": 9, "raman_active": false, "kinetic_energy": "O 63%, Ti 37%"}, {"frequency_cm-1": 353, "symmetry": "Ag", "relative_intensity": null, "raman_active": true, "kinetic_energy": "O 87%"}, {"frequency_cm-1": 359, "symmetry": "Ag", "relative_intensity": null, "raman_active": true, "kinetic_energy": "Ti 55%, O 45%"}, {"frequency_cm-1": 373, "symmetry": "Bu (⊥ b)", "relative_intensity": 10, "raman_active": false, "kinetic_energy": "O 74%, Ti 26%"}, {"frequency_cm-1": 382, "symmetry": "Ag", "relative_intensity": null, "raman_active": true, "kinetic_energy": "O 86%"}, {"frequency_cm-1": 390, "symmetry": "Bu (⊥ b)", "relative_intensity": 0, "raman_active": false, "kinetic_energy": "O 75%, Ti 25%"}, {"frequency_cm-1": 424, "symmetry": "Ag", "relative_intensity": null, "raman_active": true, "kinetic_energy": "O 86%"}, {"frequency_cm-1": 441, "symmetry": "Bu (⊥ b)", "relative_intensity": 9, "raman_active": false, "kinetic_energy": "O 82%, Ti 18%", "motion": "stretches Ti–O"}, {"frequency_cm-1": 448, "symmetry": "Ag", "relative_intensity": null, "raman_active": true, "kinetic_energy": "O 92%"}, {"frequency_cm-1": 459, "symmetry": "Au (∥ b)", "relative_intensity": 100, "raman_active": false, "kinetic_energy": "O 84%, Ti 16%", "motion": "stretches Ti–O"}, {"frequency_cm-1": 473, "symmetry": "Bu (⊥ b)", "relative_intensity": 2, "raman_active": false, "kinetic_energy": "O 85%"}, {"frequency_cm-1": 483, "symmetry": "Ag", "relative_intensity": null, "raman_active": true, "kinetic_energy": "O 94%", "motion": "stretches Ti–O"}, {"frequency_cm-1": 484, "symmetry": "Bg", "relative_intensity": null, "raman_active": true, "kinetic_energy": "O 84%, Ti 16%", "motion": "stretches Ti–O"}, {"frequency_cm-1": 492, "symmetry": "Ag", "relative_intensity": null, "raman_active": true, "kinetic_energy": "O 94%"}, {"frequency_cm-1": 492, "symmetry": "Bu (⊥ b)", "relative_intensity": 12, "raman_active": false, "kinetic_energy": "O 87%"}, {"frequency_cm-1": 505, "symmetry": "Au (∥ b)", "relative_intensity": 15, "raman_active": false, "kinetic_energy": "O 88%", "motion": "stretches Ti–O"}, {"frequency_cm-1": 512, "symmetry": "Bu (⊥ b)", "relative_intensity": 18, "raman_active": false, "kinetic_energy": "O 76%, Ti 24%"}, {"frequency_cm-1": 539, "symmetry": "Ag", "relative_intensity": null, "raman_active": true, "kinetic_energy": "O 72%, Ti 28%", "motion": "stretches Ti–O"}, {"frequency_cm-1": 540, "symmetry": "Bg", "relative_intensity": null, "raman_active": true, "kinetic_energy": "O 92%", "motion": "stretches Ti–O"}, {"frequency_cm-1": 549, "symmetry": "Bu (⊥ b)", "relative_intensity": 19, "raman_active": false, "kinetic_energy": "O 76%, Ti 24%", "motion": "stretches Ti–O"}, {"frequency_cm-1": 557, "symmetry": "Ag", "relative_intensity": null, "raman_active": true, "kinetic_energy": "O 68%, Ti 32%", "motion": "stretches Ti–O"}, {"frequency_cm-1": 560, "symmetry": "Bu (⊥ b)", "relative_intensity": 0, "raman_active": false, "kinetic_energy": "O 89%", "motion": "stretches Ti–O"}, {"frequency_cm-1": 585, "symmetry": "Au (∥ b)", "relative_intensity": 0, "raman_active": false, "kinetic_energy": "O 95%", "motion": "stretches Ti–O"}, {"frequency_cm-1": 608, "symmetry": "Bu (⊥ b)", "relative_intensity": 30, "raman_active": false, "kinetic_energy": "O 74%, Ti 26%", "motion": "stretches Ti–O"}, {"frequency_cm-1": 626, "symmetry": "Bg", "relative_intensity": null, "raman_active": true, "kinetic_energy": "O 96%", "motion": "stretches Ti–O"}, {"frequency_cm-1": 632, "symmetry": "Ag", "relative_intensity": null, "raman_active": true, "kinetic_energy": "O 84%, Ti 16%", "motion": "stretches Ti–O"}, {"frequency_cm-1": 651, "symmetry": "Au (∥ b)", "relative_intensity": 0, "raman_active": false, "kinetic_energy": "O 97%", "motion": "stretches Ti–O"}, {"frequency_cm-1": 668, "symmetry": "Bg", "relative_intensity": null, "raman_active": true, "kinetic_energy": "O 98%", "motion": "stretches Ti–O"}, {"frequency_cm-1": 695, "symmetry": "Bu (⊥ b)", "relative_intensity": 17, "raman_active": false, "kinetic_energy": "O 85%", "motion": "stretches Ti–O"}, {"frequency_cm-1": 720, "symmetry": "Ag", "relative_intensity": null, "raman_active": true, "kinetic_energy": "O 79%, Ti 21%", "motion": "stretches Ti–O"}, {"frequency_cm-1": 767, "symmetry": "Bu (⊥ b)", "relative_intensity": 8, "raman_active": false, "kinetic_energy": "O 77%, Ti 23%", "motion": "stretches Ti–O"}, {"frequency_cm-1": 783, "symmetry": "Ag", "relative_intensity": null, "raman_active": true, "kinetic_energy": "O 76%, Ti 24%", "motion": "stretches Ti–O"}, {"frequency_cm-1": 811, "symmetry": "Bu (⊥ b)", "relative_intensity": 19, "raman_active": false, "kinetic_energy": "O 76%, Ti 24%", "motion": "stretches Ti–O"}, {"frequency_cm-1": 835, "symmetry": "Ag", "relative_intensity": null, "raman_active": true, "kinetic_energy": "O 74%, Ti 26%", "motion": "stretches Ti–O"}, {"frequency_cm-1": 884, "symmetry": "Ag", "relative_intensity": null, "raman_active": true, "kinetic_energy": "O 83%, Ti 17%", "motion": "stretches Ti–O"}, {"frequency_cm-1": 953, "symmetry": "Bu (⊥ b)", "relative_intensity": 19, "raman_active": false, "kinetic_energy": "O 83%, Ti 17%", "motion": "stretches Ti–O"}]}, "structure": {"cell": {"a": 17.558, "b": 3.721, "c": 12.132, "beta": 110.05}, "sites": [["Ag", "4i", 0.0187, 0, 0.38], ["Ag", "4i", 0.0599, 0, 0.1582], ["Ti", "4i", 0.2564, 0, 0.8363], ["Ti", "4i", 0.3017, 0, 0.6085], ["Ti", "4i", 0.3454, 0, 0.3818], ["Ti", "4i", 0.3854, 0, 0.1441], ["O", "4i", 0.144, 0, 0.8439], ["O", "4i", 0.1873, 0, 0.6333], ["O", "4i", 0.229, 0, 0.421], ["O", "4i", 0.2708, 0, 0.2058], ["O", "4i", 0.3189, 0, 0.9815], ["O", "4i", 0.3437, 0, 0.7662], ["O", "4i", 0.3881, 0, 0.5505], ["O", "4i", 0.4306, 0, 0.3348], ["O", "4i", 0.4813, 0, 0.136]], "relaxed_in": "r²SCAN", "starting_structure": "a calculated one from the Materials Cloud three-dimensional crystals database, as copied in the data set Massive Atomic Diversity"}, "ground_state": {"method": "r²SCAN", "program": "dft", "energy_above_hull_meV_per_atom": 20, "magnetic_order": "none"}, "notes_on_the_results": {"notes": ["The Born charges, as means over directions and each element's atoms, are 1.29 for Ag, 5.12 for Ti and −2.56 for O. A line's dipole needn't follow from the mean Born charges, since their principal values run from 0.67 to 1.65 for Ag, from 3.79 to 5.90 for Ti and from −6.14 to −0.88 for O."]}, "run_times": {"this_property": ["r²SCAN DFPT Γ-point phonons, permittivity and Born charges with their ground state (30 atoms, 60 k-points, further k-points of its own for the field's response): 2.0 min on 16 vCPUs (AMD EPYC)."]}}